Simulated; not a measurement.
{"formula": "Al(OH)2Cl·2H2O", "space_group": "C2/c", "property": "effective masses", "method": {"name": "r²SCAN+rVV10 without spin–orbit coupling or phonons, as the bare bands' conductivity masses, averaged over each edge's carriers at 300 K", "program": "The DFT code and BoltzTraP2 26.3.1", "known_error": "We have no test on bands as narrow as its holes', whose masses depend strongly on the functional, and whose real carriers often hop as small polarons, while in our tests the electrons' masses of 12 semiconductors were 8% off HSE06's."}, "notes": ["A carrier's mass is the harmonic mean over directions.", "The distance to the next band is the least at one k-point, among the states within 0.1 eV of the edge.", "Coordinates of k are in the reciprocal axes of the conventional cell.", "The remaining notes are on the crystal's structure and ground state.", "The gap in r²SCAN+rVV10 is typically 20 to 30% too narrow, by our tests."], "caution": "Some of these results are doubtful; see the notes after them.", "values": {"electron_mass_mₑ": 0.49, "electron_masses_by_direction_mₑ": {"at 10° from [10−1]": 0.47, "at 24° from [101]": 0.5, "along b": 0.51}, "electron_density_of_states_mass_mₑ": 0.49, "effective_density_of_conduction_states_at_300_K_per_cm3": 8.5e+18, "conduction_bottom_at": "Γ", "distance_to_the_next_conduction_band_eV": 2.45, "hole_mass_mₑ": 17, "hole_masses_by_direction_mₑ": {"at 16° from the normal to the ab plane": 13, "along b": 13, "at 16° from a": 40}, "hole_density_of_states_mass_mₑ": 20, "effective_density_of_valence_states_at_300_K_per_cm3": 2.3e+21, "valence_top_at": "zone-boundary point k = (0.5, 0.5, −0.5)", "distance_to_the_next_valence_band_eV": 0.0}, "structure": {"cell": {"a": 8.731, "b": 13.145, "c": 5.123, "beta": 124.44}, "sites": [["Al", "4e", 0, 0.0506, 0.25], ["O", "8f", 0.1399, 0.0399, 0.6851], ["O", "8f", 0.1503, 0.1643, 0.2704], ["H", "8f", 0.0905, 0.2166, 0.1055], ["H", "8f", 0.232, 0.3498, 0.704], ["H", "8f", 0.2492, 0.0769, 0.8428], ["Cl", "4e", 0, 0.6647, 0.25]], "relaxed_in": "r²SCAN+rVV10", "starting_structure": "a calculated one from the Alexandria database"}, "ground_state": {"method": "r²SCAN+rVV10", "program": "dft", "energy_above_hull_meV_per_atom": 8, "magnetic_order": "none"}, "notes_on_the_results": {"notes": ["HSE06 puts the valence top at zone-boundary point k = (0.5, 0.5, 0), so the holes' masses may differ from these."]}, "run_times": {"this_property": ["r²SCAN+rVV10 single point with band energies, 5 runs (24 atoms, 45 k-points): from 8 s (bands at 77 k-points) to 15 s (bands at 320 k-points) on 16 vCPUs (Intel Xeon), summing to 60 s.", "r²SCAN+rVV10 single point with band energies (24 atoms, 45 k-points, bands at 1 k-point): 23 s on 4 vCPUs (Intel Xeon).", "BoltzTraP2, band interpolation and Boltzmann transport (24 atoms, 8 bands, 493 irreducible k-points): 12 s on 4 vCPUs (AMD EPYC).", "Together these used 18 vCPU-minutes."]}}